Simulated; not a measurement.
{"title": "W dissolved in Ta", "series": ["Guests in Ta, on the host's site", "W in elemental metals, on the host's site"], "method": "Plane-wave PAW DFT in our DFT code, in a neutral periodic cell of the ideal crystal, of fixed size, at 0 K, with no zero-point energy or spin–orbit coupling. The learned potential PET-OMat-S 1.0 proposed starting structures, and gives none of the values. r²SCAN relaxed them with quicker settings: a 2×2×2 k-mesh, a smearing of 0.2 eV, coarser grids, larger cores for a host's late metals, and plane waves that fade out around 390 eV. r²SCAN's energies are single points at those structures, on a 5×5×5 mesh (interpolated from a coarser one) with that cutoff at 390 eV and a search for lower electronic and magnetic states, and are extrapolated from a smearing of 0.1 eV to none. PBEsol, RPBE and optB86b-vdW gave single points on the coarse mesh, with spin only where r²SCAN has moments and with those structures stretched to each one's own lattice, and take r²SCAN's correction for the mesh. Tantalum has 13 valence electrons.", "definitions": "A solution energy is that of putting one guest atom in the crystal, and is positive where that costs energy. The guest comes from body-centred cubic W. A removed host atom joins the host. A relaxation volume is by how much the defect would swell a free crystal, from the cell's pressure. The strain energy is roughly what that swelling would take off the solution energy, and hasn't been taken off. A route's highest saddle includes the making of any vacancy, and so is its activation energy in equilibrium, along its easiest direction. Routes and sites that aren't listed aren't compared, and may be lower.", "known_errors": "These solution energies haven't been checked against measurements. In metals, solutes' activation energies by vacancies were on average 6% off the measured ones, and their differences 74%. That misses our mark for the differences. In tests, a final mesh 1.6 times as dense moved 9 solution energies by 0.03 eV on average (0.9% of their size, and 0.06 eV at most). Cells of twice the size moved 15 solution energies by 0.05 eV on average (1.4% of their size, and 0.19 eV at most). VASP in our DFT code's place moved 9 solution energies by 0.01 eV on average (0.3% of their size, and 0.03 eV at most).", "host": {"name": "Ta", "structure": "body-centred cubic", "space_group": "Im-3m (229)", "r²SCAN lattice constants, Å": [3.305, 3.305, 3.305], "r²SCAN bulk modulus, GPa": 201, "supercell": "108 sites, at least 14.02 Å from their images"}, "sites": {"on the Ta site": {"solution energy, eV": {"r²SCAN": -0.2, "PBEsol": -0.17, "RPBE": -0.17, "optB86b-vdW": -0.17}, "agreement": "r²SCAN, PBEsol, RPBE and optB86b-vdW put it from -0.20 to -0.17 eV, a spread of 15% of r²SCAN's value.", "in r²SCAN": {"guest's nearest atoms' distances, Å": {"Ta": [2.81, 2.81, 2.81, 2.81, 2.81, 2.81, 2.81, 2.81, 3.33, 3.33, 3.33, 3.33, 3.33, 3.33]}, "guest's Bader charge, e": -0.94, "guest's Bader volume, Å³": 20.4, "guest's moment, μB": 0.0, "relaxation volume, Å³": -2.5, "those distances in the perfect crystal, Å": {"Ta": [2.86, 2.86, 2.86, 2.86, 2.86, 2.86, 2.86, 2.86, 3.31, 3.31, 3.31, 3.31, 3.31, 3.31]}, "guest's distance from the site, Å": 0.0, "largest move of a host atom, Å": 0.05, "strain energy of the fixed cell, eV": 0.0, "atoms around the guest (x y z from it, Å)": "Ta 1.62 1.62 1.62; Ta 1.62 -1.62 -1.62; Ta 1.62 1.62 -1.62; Ta -1.62 -1.62 -1.62; Ta -1.62 1.62 1.62; Ta -1.62 1.62 -1.62; Ta -1.62 -1.62 1.62; Ta 1.62 -1.62 1.62; Ta -3.33 0.00 0.00; Ta 0.00 -3.33 0.00; Ta 3.33 0.00 0.00; Ta 0.00 0.00 3.33; Ta 0.00 3.33 0.00; Ta 0.00 0.00 -3.33"}}}, "compared": {"each route's highest saddle over the guest on its lowest site, eV": {"by vacancies": {"r²SCAN": 4.59, "PBEsol": 4.69, "RPBE": 4.24, "optB86b-vdW": 4.57}}}, "run_times": ["r²SCAN relaxation of the perfect supercell, in our DFT code (108 atoms): 93 s on 16 vCPUs (AMD EPYC).", "r²SCAN single points at the full cutoff, on the fine mesh with a search for lower electronic states, and on the coarse mesh, in our DFT code, 2 runs (108 atoms): 767 to 811 s each on 16 vCPUs (AMD EPYC).", "single points in PBEsol, RPBE, optB86b-vdW, in our DFT code, 2 runs (108 atoms): 147 to 233 s each on 8 vCPUs (AMD EPYC).", "relaxations of a reference crystal or molecule in each functional, in our DFT code, 4 runs (1 atoms): 4 to 8 s each on 8 vCPUs (AMD EPYC).", "a search for single sites' forms with the learned potential PET-OMat-S 1.0, which only proposes structures (108 atoms): 45 s on 4 vCPUs (AMD EPYC).", "r²SCAN relaxations of one site, in our DFT code (108 atoms): 336 s on 8 vCPUs (AMD EPYC)."]}